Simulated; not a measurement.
{"formula": "Zr9Re4B", "space_group": "P6_3/mmc", "property": "relaxed structure and formation energy", "method": {"name": "r²SCAN", "program": "dft", "known_error": "On alloys and other crystals with few anions or none in our tests, it missed measured formation enthalpies by 0.05 eV per atom and volumes by 1.5% on average. Its competing phases and elements may have used any of our builds. Put on one zero, their energies agreed within 0.13 meV per atom in nine of ten, but about one magnetic run in fifty ended in another state."}, "notes": ["A learned potential took the relaxation's first steps, and DFT finished it. No distortion of lower symmetry was looked for, except any that an order of spins or orbitals brings, so the crystal may be unstable against one.", "The values with spin–orbit coupling rest on a further run, with no atom moved. All the others leave it out.", "The hull is built from a list of measured and predicted phases of these elements, in the same method. Most of those were relaxed by a learned potential and then loosely by DFT, which in a few left the potential's cell as it was.", "In our tests the cohesive energies of 22 transition metals missed by 0.4 eV per atom on average, and a compound carries its elements' errors in proportion.", "The states at the Fermi level are averaged over about 0.1 eV.", "A label such as Zr1 counts that element's sites, in the structure's order.", "Our list of phases has no other structure of this formula, so none was compared."], "structure": {"cell": {"a": 8.505, "c": 8.645}, "sites": [["Zr", "6h", 0.5402, 0.0804, 0.25], ["Zr", "12k", 0.2005, 0.401, 0.0557], ["Re", "2a", 0, 0, 0], ["Re", "6h", 0.8924, 0.7848, 0.25], ["B", "2c", "1/3", "2/3", 0.25]], "relaxed_in": "r²SCAN", "before_relaxation": {"source": "a calculated one from the Materials Project", "space_group": "P6_3/mmc", "cell": {"a": 8.49, "c": 8.719}, "sites": [["Zr", "6h", 0.5389, 0.0778, 0.25], ["Zr", "12k", 0.2016, 0.4032, 0.0537], ["Re", "2a", 0, 0, 0], ["Re", "6h", 0.8924, 0.7848, 0.25], ["B", "2c", "1/3", "2/3", 0.25]]}}, "values": {"formation_energy_eV_per_atom": -0.306, "energy_above_hull_meV_per_atom": 12, "cohesive_energy_eV_per_atom": 6.56, "band_gap_eV": 0.0, "states_at_fermi_level_per_eV_per_atom": 0.67, "unenhanced_sommerfeld_coefficient_mJ_per_K2_per_mol_of_atoms": 1.58, "density_g_per_cm3": 9.67, "volume_Å3_per_atom": 19.34, "magnetic_order": "none", "formation_energy_with_spin_orbit_eV_per_atom": -0.302, "band_gap_with_spin_orbit_eV": 0.0, "states_at_fermi_level_with_spin_orbit_per_eV_per_atom": 0.69, "dimensions_of_bonding": 3, "is_polar": false, "nearest_neighbours_Å": {"Zr–B": 2.58, "Re–Re": 2.68, "Zr–Re": 2.89}, "neighbours": {"Zr1": "2 Re at 2.89 Å, 1 B at 3.05 Å and 10 Zr (4 at 3.16, 2 at 3.23 and 4 at 3.26 Å)", "Zr2": "1 B at 2.58 Å, 4 Re (1 at 2.98, 1 at 2.99 and 2 at 3.06 Å) and 9 Zr at 3.11 to 3.39 Å", "Re1": "6 Re at 2.68 Å and 6 Zr at 2.99 Å [icosahedron]", "Re2": "4 Re (2 at 2.68 and 2 at 2.75 Å) and 8 Zr (2 at 2.89, 2 at 2.98 and 4 at 3.06 Å) [icosahedron]", "B": "9 Zr (6 at 2.58 and 3 at 3.05 Å)"}, "lowest_mixture_of_other_formulas": [{"formula": "Zr21Re25", "space_group": "R-3c", "share_of_atoms": 0.526, "formation_energy_eV_per_atom": -0.387}, {"formula": "Zr", "share_of_atoms": 0.367}, {"formula": "ZrB2", "space_group": "P6/mmm", "share_of_atoms": 0.107, "formation_energy_eV_per_atom": -1.063, "structure_is_from": "the Materials Project"}], "energy_above_that_mixture_meV_per_atom": 12}, "notes_on_the_results": {"notes": ["The formation energy is relative to ω-Zr (lower in r²SCAN than its usual form), hcp Re and α-rhombohedral B.", "The relaxed crystal is itself among the listed phases, one from the Materials Project, and the Materials Project or the COD lists a sample in its space group.", "No lower state came from starting with parallel spins."]}, "run_times": {"relaxation_and_ground_state": ["r²SCAN single point, 2 runs (28 atoms): 21 s (4×4×4 k-mesh, light settings) and 26 s (3×3×3 k-mesh, spin-polarised) on 4 vCPUs (AMD EPYC).", "r²SCAN single point, 3 runs (28 atoms): from 13 s (6×6×6 k-mesh) to 19 s (4×4×4 k-mesh, spin-polarised, light settings) on 16 vCPUs (AMD EPYC), summing to 46 s.", "r²SCAN relaxation (28 atoms, 5×5×5 k-mesh, 5 steps): 19 s on 16 vCPUs (AMD EPYC).", "r²SCAN single point with band energies (28 atoms, 5×5×5 k-mesh, bands at 58 k-points): 25 s on 16 vCPUs (AMD EPYC).", "r²SCAN single point with density of states (28 atoms, 4×4×4 k-mesh, 8×8×8 k-mesh for the density of states): 20 s on 16 vCPUs (AMD EPYC).", "r²SCAN+SOC single point with density of states (28 atoms, 4×4×4 k-mesh, 8×8×8 k-mesh for the density of states): 75 s on 16 vCPUs (AMD EPYC).", "Together these used 52 vCPU-minutes."]}}